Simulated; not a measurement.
{"formula": "CaNi2O4", "space_group": "P2/c", "property": "band gap and magnetic moments under pressure", "method": {"name": "r²SCAN+U (U = 2.4 eV on Ni), from cells of slightly less and more volume with the shape and atoms relaxed, at 0 K", "program": "dft", "known_error": "In our tests of r²SCAN on nine mostly stiff crystals without moments, the gap's dE/d ln V was on average 1.0 eV from the measured one and its dE/dP 7 meV per GPa, though a soft crystal's error per GPa can be many times that, and those tests say nothing of a magnet's slopes."}, "notes": ["The remaining notes are on the crystal's structure and ground state.", "In our tests on oxides, the gap in r²SCAN with a U missed measured ones by 0.5 eV on average, and was about as often too wide as too narrow.", "r²SCAN+U can choose the wrong magnetic order, or give one to a crystal that really has none."], "caution": "Some of these results are doubtful; see the notes after them.", "values": {"gap_slope_with_pressure_meV_per_GPa": 1.9, "gap_slope_with_log_volume_eV": -0.27, "least_direct_gap_slope_with_log_volume_eV": -0.41, "log_moment_slope_with_log_volume": 0.66, "hydrostatic_bulk_modulus_GPa": 137}, "structure": {"cell": {"a": 5.842, "b": 4.942, "c": 11.935, "beta": 114.83}, "sites": [["Ca", "2e", 0, 0.1369, 0.25], ["Ca", "2f", 0.5, 0.5272, 0.25], ["Ni", "2a", 0, 0, 0], ["Ni", "2d", 0.5, 0, 0], ["Ni", "4g", 0.2418, 0.4961, 0.9916], ["O", "4g", 0.116, 0.3224, 0.0986], ["O", "4g", 0.1959, 0.1733, 0.9038], ["O", "4g", 0.3029, 0.1838, 0.586], ["O", "4g", 0.3862, 0.328, 0.3969]], "relaxed_in": "r²SCAN+U (U = 2.4 eV on Ni)", "starting_structure": "a calculated one from the Materials Project"}, "ground_state": {"method": "r²SCAN+U", "program": "dft", "energy_above_hull_meV_per_atom": 7, "band_gap_eV": 0.73, "magnetic_order": "ferrimagnetic", "kind_of_order_is_decided_in_this_method": false}, "notes_on_the_results": {"notes": ["With 2% less and more volume (steps of 0.02 in ln V), and the shape and atoms relaxed, in the same magnetic order, the pressure changes by +2.87 and −2.63 GPa, which is a bulk modulus of 137 GPa. Each 1% of volume changes a by 0.36%, b by 0.26% and c by 0.42%, and the angles too.", "The r²SCAN+U gap changes by +4 meV when squeezed and by −7 meV when stretched, so dE/d ln V is −0.27 eV and dE/dP is 1.9 meV per GPa.", "The least direct gap changes by +7 meV when squeezed and by −10 meV when stretched, so its dE/d ln V is −0.41 eV and its dE/dP is 2.9 meV per GPa.", "The integral of the spin density's size, which is 0.37 μB per atom, changes by −1.27% when squeezed and by +1.36% when stretched, so d ln m/d ln V is 0.66. The net moment doesn't change.", "A slope of under 1 eV in the volume is within the method's error, so even its sign is unsure.", "The remaining notes are on the crystal's structure and ground state.", "The magnetic order is undecided, since the lowest states are too close to rank with confidence."]}, "run_times": {"this_property": ["r²SCAN+U relaxation in a fixed cell, 7 runs (28 atoms, 128 k-points, spin-polarised): from 54 s (3 steps) to 1.8 min (6 steps) on 16 vCPUs (AMD EPYC), summing to 11 min.", "r²SCAN+U single point with band energies, 3 runs (28 atoms, 128 k-points, spin-polarised): from 42 s (bands at 46 k-points) to 50 s (bands at 47 k-points) on 16 vCPUs (AMD EPYC), summing to 2.3 min.", "Together these used 3.5 vCPU-hours."]}}